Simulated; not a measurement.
{"film": "amorphous Ga₂O₃", "defect": "one F in place of an O", "series": "F atoms in place of O in amorphous Ga₂O₃, from site to site", "method": "Plane-wave PAW DFT in our DFT code, at the one k-point (¼, ¼, ¼) and at the film's own fixed lattice. r²SCAN found the structures, with the middle of a smooth cutoff at 330 eV in the searches and then at 540 eV. HSE06, DD-PBE0 and HISS are single points at those structures, at 510 eV. DD-PBE0 has 1/ε∞ = 0.307 of exact exchange, by the film's calculated ε∞, and HISS is a double range-separated hybrid. An even number of electrons was relaxed without spin, and then tested for a lower magnetic state in r²SCAN, but not in the hybrids. \"HSE06, relaxed\" is no single point, but has each structure converged again in HSE06. At each charge DFT relaxed starting structures about the site. Where a first round of those gave a form of the wanted sort, with an even number of electrons, a learned potential proposed more. The lowest form of that sort was taken, which needn't be the lowest in the cell. Where hops were searched, it then settled, step by step, into any lower minimum that it reaches with its charge kept, either over less than 0.2 eV or, if that minimum is no hop away, by a way no higher than its lowest hop. The film wasn't annealed about it. At +1 it's the ion F⁻ at the chosen O's site, or within 2.5 Å of it. At −1, r²SCAN searched for a form that traps two further electrons on metals, of which one lies within 4.2 Å of that site or of the ion. Where there is none, or the level (+1/−1) lies over the conduction edge, it's a shallow donor as far as this search shows, and any such trap is at most metastable. Its starts had the ion at or beside its site, so that form and level are for an ion that has had no time to diffuse away. Parting into a neutral vacancy and a distant ion is often lower, and is estimated apart, where both were calculated. That adds the vacancy's formation energy to that of the added ion that is its cell's lowest in r²SCAN, with no interaction or barrier. Charge 0 wasn't searched, since all three traps of one electron that we tested gave it to the band in a larger cell. A formation energy has the Fermi level at the same method's conduction edge, counts F from ½F₂ and O from ½O₂ at rest, and has Kumagai and Oba's correction for a charge's images. A level (q/q′) is the Fermi level at which those charges' lowest forms tie. Unless they say otherwise, levels are counted from the same method's conduction edge in the perfect cell, with its atoms at rest, so a positive one is in the band. The valence edge is that cell's highest filled level, and a level under it means that the holes would rather be in the band. Two charges' forms may lie at different places, and what is calculated from both then includes the energy of that move. The edges are from a 2×2×2 mesh through Γ. Electrons that spread over more than a quarter of the atoms are the band's, and give no value. Atoms' charges and spins, lengths and harmonic wavenumbers are r²SCAN's, the last with all but the defect's own atoms held. A free energy adds the ideal gases, those atoms' modes and an O₂'s spin states, less the chosen O's three modes for each O of the film that those atoms include or replace, and no other change in the film's vibrations or edges. To see whether the glass itself had relaxed, each of r²SCAN's forms was undone and relaxed, which can miss a gain. A form one hop away wasn't, and may include one. It's the end of a hop that was recorded, and others may end lower. In, Ga and Zn count as bonded to O, F or N within 2.65, 2.35 and 2.5 Å, and to Cl within 0.35 more. Two anions are bonded within 2.1 Å, or 2.3 with Cl. A metal's count of O leaves out an added O₂. Its bond to O is broken or made if it passes that length by 0.15 Å on both sides. Coordinates are in Å from the middle of the defect's anions, or from the O that has most of a lone hole, as are a form's distances to the chosen site and to other forms. The film's change leaves out any atom that is added or taken out, with its bonds.", "film's_making": "The film is modelled by 8 cubic, periodic and stoichiometric cells of 180 atoms, with no surface and no hydrogen of their own. A learned potential cooled each from a melt, at 10 K/ps from 1,900 to 700 K, at no pressure. r²SCAN relaxed the cells to zero pressure, though a cube keeps a shear stress of about 1 GPa, and aged them: it put a vacancy (neutral, and +2) or a proton at each O, or a hydride beside each metal atom, relaxed, undid that and relaxed again, and kept any form that was over 0.04 eV lower with no O–O or metal–metal bond. A wider search can still find lower ones. A sputtered or ALD film isn't made so, and its structure may differ.", "known_errors": "At 30 sites of ten such defects in three compositions, r²SCAN's search was repeated with up to twice the starts and other random shakes. Of their 55 forms, 51 kept their energy within 0.05 eV. The other four differed by 0.3 to 0.5 eV (20 to 35% of r²SCAN's mean gap), two each way, so a search can miss a lower form. The two that fell were among the five traps beside F or Cl, so the level (+1/−1) may well be too high, there by 0.15 eV. In cells four times as large, relaxed again in r²SCAN at the lower cutoff and with no new search, 55 formation energies moved by 0.13 eV, and 39 levels by 0.12 (root mean squares; both about 9% of that gap). Those of charged added O, of two holes and of two trapped electrons moved by up to 0.5. At the same structures, 16 r²SCAN levels differed in VASP by 0.04 eV, and 47 formation energies by 0.08 (root mean squares; 3 and 6% of that gap). From each method's conduction edge, 27 two-electron levels of added O, and of N, F or Cl in an O's place, lay on average 0.60 eV higher in r²SCAN than in the RPA with G₀W₀'s edge, and 0.42 higher in HSE06 (20 and 14% of G₀W₀'s gap). DD-PBE0's and HISS's differed from the RPA's by 2 and 4% of it (root mean squares).", "lab_check": "No energy or level of this defect in an amorphous film was compared with a measurement, so those and their trends with composition are unchecked. In crystals, the enthalpies of making ZnF₂ and GaF₃ from their metals' oxides and F₂, with O₂ given off, were compared with measured ones, at 298 K and with r²SCAN's harmonic modes. HSE06's were 2.5% off (0.05 eV for each F; a root mean square), within our bar of 0.2 eV, r²SCAN's and DD-PBE0's 3%, and HISS's 6%. In crystalline In₂O₃ and ZnO, r²SCAN's search found no form that traps further electrons. That agrees with measured films of In₂O₃ and (Mg,Zn)O, in which F is a shallow donor, though most of their F gives no carrier. HSE06's gap of amorphous InGaZnO₄ is 21% under measured ones, and DD-PBE0's and HISS's are 8 to 9% over.", "cell": {"atoms": "Ga72 O108", "side_Å": 12.95, "film's_density_g/cm³": 5.26}, "site": "cell 1, site 80 (Ga3), an O that was chosen at random, apart from its cell's others", "that_O_in_the_perfect_film": {"its_metals_(and_how_many_O_each_has)": "Ga at 1.83 Å (4 O), Ga at 1.93 Å (5 O), Ga at 1.95 Å (5 O)", "Bader_charge_e": -1.32, "electron's_potential_energy_over_the_mean_at_O_eV": -0.22, "atoms_within_3.5_Å_of_it_xyz": "O 0.00 0.00 0.00; Ga 0.93 0.47 -1.50; Ga 0.38 -1.64 0.93; Ga -1.95 0.06 -0.12; O 2.33 -1.02 0.66; O -1.43 -2.20 0.58; O -1.95 -0.69 -1.82; O -2.20 0.06 1.73; O 0.09 -1.15 2.73; O 0.78 -0.89 -2.74; O -2.18 1.95 -0.58; O 0.09 1.99 -2.23; Ga -0.78 0.72 2.80; O 1.09 1.25 2.70; Ga 2.49 0.17 2.10; O 2.70 0.71 -1.73; Ga -0.81 -1.76 -2.73"}, "cell's_gap_eV": {"r²SCAN": 2.5, "HSE06": 3.66, "DD-PBE0": 4.97, "HISS": 4.72, "HSE06, relaxed": 3.69}, "calculated_static_permittivity_in_the_correction": 11.1, "charges": [{"charge": "+1", "starting_structures": "35", "it_is": "a fluoride ion", "its_anions": [{"atom": "F", "its_metals_(and_how_many_O_each_has)": "Ga at 1.94 Å (4 O), Ga at 2.10 Å (5 O)", "Bader_charge_e": -0.8}], "from_the_chosen_site_Å": 0.58, "film's_change": {"furthest_move": "O by 1.06 Å", "move_over_0.5_Å": "5 O and 2 Ga", "bonds_broken": "3 Ga–O", "bonds_made": "5 Ga–O"}, "atoms_within_3.5_Å_xyz": "F 0.00 0.00 0.00; Ga 0.65 -0.10 -1.82; Ga -1.99 -0.59 -0.32; O -1.30 -0.70 -2.06; O 2.03 -1.47 0.52; Ga 0.43 -2.42 0.92; O -1.15 -2.47 -0.06; Ga -0.94 0.19 2.65; O -2.39 1.37 -0.72; O -2.33 -0.58 1.53; O 0.91 0.70 2.61; O -0.02 1.50 -2.50; Ga 2.31 -0.31 1.95; O 2.42 0.35 -1.86; O -0.10 -1.74 2.58; O -1.37 2.06 2.00; O 0.94 -1.72 -2.77; Ga -1.89 1.44 -2.55", "its_own_atoms'_wavenumbers_cm⁻¹": [387, 299, 228], "formation_energy_eV": {"r²SCAN": -0.06, "HSE06": 0.26, "DD-PBE0": 0.84, "HISS": 0.81, "HSE06, relaxed": 0.29}, "of_which_the_images'_correction_in_r²SCAN_eV": 0.06, "to_add_for_a_free_energy_eV": {"against": "1 bar of F₂ and 0.2 bar of O₂"}}, {"charge": "−1", "starting_structures": "52, of which 20 shared their charge with a band, or had no bond to hold it", "it_is": "a fluoride ion, with two electrons trapped near it", "its_anions": [{"atom": "F", "its_metals_(and_how_many_O_each_has)": "Ga at 1.98 Å (4 O), Ga at 1.98 Å (2 O)", "Bader_charge_e": -0.81}], "trapped_electrons": {"of_the_highest_filled_level": "Ga with 2 O has 28% (and gains 0.81 e), Ga with 4 O has 13% (and gains 0.35 e)", "closest_of_those_metals": "Ga–Ga at 2.50 Å, against 3.33 in the perfect film"}, "from_the_chosen_site_Å": 0.19, "film's_change": {"furthest_move": "O by 1.55 Å", "move_over_0.5_Å": "1 O", "bonds_broken": "1 Ga–O", "bonds_made": "1 Ga–O"}, "atoms_within_3.5_Å_xyz": "F 0.00 0.00 0.00; Ga -1.98 -0.03 -0.15; Ga 1.34 0.45 -1.39; Ga 0.47 -2.18 1.19; O 2.13 -1.35 0.69; O -2.12 -0.14 1.69; O -1.89 -0.85 -1.78; O -1.26 -2.39 0.57; O -2.10 1.83 -0.61; O 0.18 1.78 -2.25; Ga -0.74 0.56 2.79; O 0.96 -0.94 -2.64; O 1.10 1.07 2.55; O 0.10 -1.34 2.81; Ga 2.53 -0.01 1.95; Ga -0.63 -1.80 -2.68; O -1.22 2.46 2.15", "its_own_atoms'_wavenumbers_cm⁻¹": [405, 285, 194], "trapped_electrons'_Kohn–Sham_level_from_the_conduction_edge_eV": {"r²SCAN": -1.32, "HSE06": -2.06, "DD-PBE0": -3.21, "HISS": -2.74, "HSE06, relaxed": -2.04}, "formation_energy_eV": {"r²SCAN": 1.15, "HSE06": 0.95, "DD-PBE0": 0.48, "HISS": 0.78, "HSE06, relaxed": 0.92}, "of_which_the_images'_correction_in_r²SCAN_eV": 0.1, "to_add_for_a_free_energy_eV": {"against": "1 bar of F₂ and 0.2 bar of O₂", "100 °C": -0.08}}], "between_the_charges'_forms_in_r²SCAN_Å": {"+1 and −1": 0.4}, "levels_from_the_conduction_edge_eV": {"(+1/−1)": {"r²SCAN": 0.61, "HSE06": 0.35, "DD-PBE0": -0.18, "HISS": -0.01, "HSE06, relaxed": 0.32}}, "stablest_of_these_charges_at_the_conduction_edge,_before_any_hop": {"r²SCAN": "+1", "HSE06": "+1", "DD-PBE0": "−1", "HISS": "−1", "HSE06, relaxed": "+1"}, "those_methods_agree_on_it": false, "formation_energy_of_this_site's_bare_vacancy,_before_any_settling_elsewhere,_by_charge_eV": {"+2": {"r²SCAN": 5.04, "HSE06": 5.42, "DD-PBE0": 6.65, "HISS": 6.69, "HSE06, relaxed": 5.46}, "0": {"r²SCAN": 4.51, "HSE06": 4.29, "DD-PBE0": 4.38, "HISS": 4.58, "HSE06, relaxed": 4.29}}, "energy_of_filling_it_from_½F₂,_with_electrons_at_the_conduction_edge_eV": {"from charge 0 to +1": {"r²SCAN": -4.57, "HSE06": -4.03, "DD-PBE0": -3.54, "HISS": -3.77, "HSE06, relaxed": -4.0}, "from charge +2 to +1": {"r²SCAN": -5.11, "HSE06": -5.16, "DD-PBE0": -5.81, "HISS": -5.88, "HSE06, relaxed": -5.17}}, "if_it_parts_into_that_vacancy_and_a_distant_ion": {"added_ions_compared_in_this_cell": 2, "formation_energy_of_the_lowest_at_−1_eV": {"r²SCAN": -3.48, "HSE06": -3.47, "DD-PBE0": -4.07, "HISS": -4.07, "HSE06, relaxed": -3.49}, "its_sum_with_the_neutral_vacancy's_eV": {"r²SCAN": 1.03, "HSE06": 0.82, "DD-PBE0": 0.31, "HISS": 0.51, "HSE06, relaxed": 0.8}, "that_sum_over_the_searched_form_at_−1_eV": {"r²SCAN": -0.12, "HSE06": -0.14, "DD-PBE0": -0.17, "HISS": -0.27, "HSE06, relaxed": -0.12}, "level_(+1/−1)_with_that_sum,_from_the_conduction_edge_eV": {"r²SCAN": 0.55, "HSE06": 0.28, "DD-PBE0": -0.26, "HISS": -0.15, "HSE06, relaxed": 0.26}}, "notes": ["In r²SCAN, HSE06 and relaxed HSE06 it's a shallow donor here, unless the ion can leave its site behind, and this form at −1 is at most metastable."], "note_on_the_runs": "A run of rough relaxations has up to four, with the time of all and the steps of the longest.", "run_times": ["rough r²SCAN relaxations of a search, in our DFT code, 34 runs (180 atoms): 150 to 2,033 s each on 4 vCPUs (AMD EPYC, Intel Xeon).", "relaxations with a learned potential, and not DFT (180 atoms): 6 s on one shared H100.", "r²SCAN relaxation and single point, in our DFT code, 2 runs (180 atoms): 201 to 366 s each on 8 vCPUs (AMD EPYC, Intel Xeon).", "single points in HSE06, DD-PBE0, HISS, with the search for lower states, in our DFT code, 2 runs (180 atoms): 50 to 69 s each on one H100.", "HSE06 relaxation and single point, in our DFT code, 2 runs (180 atoms): 27 to 28 s each on one H100.", "r²SCAN force constants by finite differences, in our DFT code, 2 runs (180 atoms): 209 to 235 s each on 8 vCPUs (AMD EPYC).", "the molecule F₂ in each method, with its modes, in our DFT code (2 atoms): 117 s on 8 vCPUs (AMD EPYC).", "the molecule O₂ in each method, in our DFT code (2 atoms): 46 s on one H200.", "r²SCAN force constants by finite differences, in our DFT code (180 atoms): 11 s on one H200.", "rough r²SCAN relaxations of a search, in our DFT code (180 atoms): 8 s on one H200.", "r²SCAN relaxation and single point, in our DFT code (180 atoms): 22 s on one H200.", "single points in HSE06, DD-PBE0, HISS, with the search for lower states, in our DFT code (180 atoms): 41 s on one H200.", "HSE06 relaxation and single point, in our DFT code (180 atoms): 21 s on one H200.", "single points in r²SCAN, HSE06, DD-PBE0, HISS, with the search for lower states, in our DFT code (180 atoms): 126 s on one H200.", "single points in HSE06, with the search for lower states, in our DFT code (180 atoms): 99 s on one H200."]}